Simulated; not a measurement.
{"formula": "Ca2Ni3CuSi2", "space_group": "P3m1", "property": "surface energy and work function", "of": {"face": "(1 0 -1 0)", "terminations": ["CaNiCu, with 2 Si at 1.15 Å beneath it as cut", "CaNi2, with 2 Si at 1.15 Å beneath it as cut"]}, "method": {"name": "r²SCAN on a slab", "program": "dft", "known_error": "In our r²SCAN tests, work functions were 0.2 eV too low on average and up to 0.7 (37 faces of 16 crystals), and five elements' mean surface energies within 21% of measurement; compounds' are untested."}, "notes": ["The slab has no spin, so any moment that Ni would take up at the face is left out.", "The surface stress is rough: in our test on one face of a metal, it went from 0.8 to 1.9 N/m with the mesh and the thickness.", "The slab's two sides differ, so its energy and stress are their means, and any pair of numbers is in the order of the terminations.", "The slab is bare and stoichiometric. A learned potential (PET-OMat) chose its cut and starting positions, from which r²SCAN relaxed it, with its middle held. A reconstruction may have been missed, and no other thickness was tried."], "values": {"mean_surface_energy_J_per_m2": 1.74, "work_function_eV": [3.29, 3.36], "mean_tensile_surface_stress_averaged_over_directions_N_per_m": 1.0, "outer_atoms_move_out_from_slab_middle_A": [{"Ca": -0.26, "Ni": -0.12, "Cu": -0.07}, {"Ca": -0.14, "Ni": -0.11}]}, "structure": {"cell": {"a": 3.986, "c": 9.865}, "sites": [["Ca", "1a", 0, 0, 0], ["Ca", "1b", "1/3", "2/3", 0.4948], ["Ni", "1a", 0, 0, 0.2825], ["Ni", "1a", 0, 0, 0.7111], ["Ni", "1b", "1/3", "2/3", 0.2065], ["Cu", "1b", "1/3", "2/3", 0.7901], ["Si", "1c", "2/3", "1/3", 0.2447], ["Si", "1c", "2/3", "1/3", 0.7321]], "relaxed_in": "r²SCAN", "starting_structure": "a calculated one from the Open Quantum Materials Database", "slab": {"atoms": 24, "thickness_A": 10.4, "surface_cell": {"a": 3.99, "b": 9.86, "gamma": 90.0}}}, "ground_state": {"method": "r²SCAN", "program": "dft", "energy_above_hull_meV_per_atom": 6, "magnetic_order": "none"}, "notes_on_the_results": {"notes": ["The cut breaks 15.3 Ca–Ni (3.07 to 3.14 Å), 7.6 Ca–Si (3.28 to 3.37 Å), 7.6 Ni–Si (2.31 to 2.33 Å), 5.1 Ca–Cu (3.10 Å), 5.1 Ni–Cu (2.43 Å), 5.1 Ni–Ni (2.42 Å) and 2.5 Cu–Si (2.37 Å) bonds per nm², besides 2.5 Ca–Si (3.50 Å) contacts, for the two new faces together.", "Another cut of this face gives 1.69 J/m², as the mean of its two sides.", "Another cut of this face gives 1.73 J/m², as the mean of its two sides."]}, "run_times": {"this_property": ["The learned potential PET-OMat, first guess at the structure, which DFT may not use (8 atoms): 9 s on 4 vCPUs (AMD EPYC).", "The learned potential PET-OMat, screening and relaxations of candidate slabs, 3 runs (at most 112 atoms): from 61 s (1 face) to 4.0 min (13 faces) on 16 vCPUs (AMD EPYC), summing to 6.2 min.", "r²SCAN relaxation in a fixed cell, 6 runs (cell with vacuum): from 14 s (16 atoms, 100 k-points, 4 steps) to 2.8 min (64 atoms, 20 k-points, 5 steps) on 16 vCPUs (AMD EPYC), summing to 8.8 min.", "r²SCAN single point, 11 runs: from 13 s (16 atoms, 196 k-points, cell with vacuum) to 4.6 min (48 atoms, 42 k-points, cell with vacuum) on 16 vCPUs, summing to 19 min.", "r²SCAN single point (8 atoms, 1,372 k-points): 46 s on 4 vCPUs (Intel Xeon).", "Together these used 9.0 vCPU-hours.", "These runs were for 6 cuts of its faces together."]}}